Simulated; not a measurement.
{"formula": "Cs2PbHgO4", "space_group": "C2", "property": "spin–orbit splittings at the band edges", "method": {"name": "r²SCAN with spin–orbit coupling", "program": "dft", "known_error": "In our tests on 11 semiconductors with no atom heavier than tellurium, r²SCAN's split-off energies were typically 5% under the measured ones (in Carrier and Wei, arXiv:cond-mat/0403409), while its gaps are usually too narrow, and its spin splittings have had only one test against measurement (Sakano et al., arXiv:1205.3005)."}, "notes": ["The bands, and so the gap, were made self-consistent with spin–orbit coupling, with no atom moved.", "Coordinates of k are in the reciprocal axes of the conventional cell.", "The remaining notes are on the crystal's structure and ground state.", "The gap in r²SCAN is typically 20 to 30% too narrow, by our tests."], "structure": {"cell": {"a": 8.8, "b": 8.244, "c": 6.408, "beta": 130.89}, "sites": [["Cs", "2a", 0, 0, 0], ["Cs", "2b", 0, 0.2362, 0.5], ["Pb", "2a", 0, 0.5169, 0], ["Hg", "2b", 0, 0.7108, 0.5], ["O", "4c", 0.1371, 0.6846, 0.9072], ["O", "4c", 0.2305, 0.4223, 0.375]], "relaxed_in": "r²SCAN", "starting_structure": "a calculated one from the Alexandria database"}, "values": {"r²SCAN_gap_without_the_coupling_eV": 1.69, "r²SCAN_gap_with_the_coupling_eV": 1.68, "valence_top_at": "near k = (0.81, 0.03, −0.64)", "conduction_bottom_at": "Γ", "valence_spin_splitting_meV": 39, "conduction_spin_splitting_meV": 0, "conduction_spin_splitting_coefficient_α_eV_Å": 0.09}, "ground_state": {"method": "r²SCAN", "program": "dft", "energy_above_hull_meV_per_atom": 36, "magnetic_order": "none"}, "notes_on_the_results": {"notes": ["Without the coupling, neither edge is a threefold level that lies clear of the other bands, so no split-off energy is given.", "Spins at the valence edge: the band's two branches lie 39 meV apart. The edge is a valley away from the k-points at which time reversal makes them meet, so it has no linear coefficient. Of such points the band comes nearest to the edge at the zone-boundary point k = (0, 1, 0), 79 meV lower, near which its branches part by 2αk, with α of 0.10 eV Å roughly along [2 0 1], under 0.05 along [0 1 0], and next to nothing at right angles to both.", "Spins at the conduction edge: the band's two branches lie within 1 meV of each other. Near Γ they part by 2αk, with a linear coefficient α of 0.09 eV Å roughly along [3 0 1], under 0.05 along [0 1 0], and next to nothing at right angles to both. The spins mix Rashba's pattern with Dresselhaus's. Their component along any one axis makes up at most 79% of their squared length, with each direction of k weighted by its splitting squared. Rashba's pattern makes up 35% of the spins' squared length, with the same weights."]}, "run_times": {"this_property": ["r²SCAN+SOC single point with band energies (8 atoms, 60 k-points, with a search for the band edges over many further k-points): 27 s on 16 vCPUs (Intel Xeon)."]}}